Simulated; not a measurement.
{"formula": "ZnInF5", "space_group": "C2/c", "property": "refractive index and optical absorption", "method": {"name": "r²SCAN by independent particles, moved to HSE06's gap, without excitons, local fields, phonons or spin–orbit coupling", "program": "dft", "known_error": "In our tests on 54 crystals with direct gaps over 1.2 eV, it missed the refractive index measured below the gap by 3% on average, while Abbe numbers were about a quarter too high, and absorption near the edge was often only half the measured."}, "notes": ["The onsets rest on HSE06's gap, which is too narrow in such halides, and leave out excitons, which lower a real edge and so take back part of that error. In our tests on five, that gap lay from 1.5 eV under the measured edge of absorption to 0.3 above it.", "The remaining notes are on the crystal's structure and ground state.", "The gap of a halide in r²SCAN is typically 25 to 35% too narrow, by our tests."], "structure": {"cell": {"a": 8.703, "b": 6.498, "c": 7.307, "beta": 114.04}, "sites": [["Zn", "4a", 0, 0, 0], ["In", "4e", 0, 0.4495, 0.25], ["F", "4e", 0, 0.1174, 0.25], ["F", "8f", 0.0166, 0.3145, 0.9617], ["F", "8f", 0.2463, 0.043, 0.6337]], "relaxed_in": "r²SCAN", "starting_structure": "a calculated one from the Alexandria database"}, "values": {"refractive_index_at_long_wavelengths": 1.48, "electronic_permittivity": 2.19, "refractive_index_at_589_nm": 1.49, "refractive_index_at_589_nm_by_polarisation": {"along c": 1.48, "along b": 1.49, "perpendicular to the bc plane": 1.5}, "birefringence_at_long_wavelengths": 0.019, "birefringence_at_589_nm": 0.021, "abbe_number": 74, "onset_of_direct_absorption_at_1_per_μm_eV": 6.61, "onset_above_band_gap_eV": 1.06, "onset_of_direct_absorption_at_10_per_μm_eV": 7.42, "direct_absorption_at_589_nm_per_μm": 0, "efficiency_of_an_ideal_solar_cell_0.5_μm_thick_by_direct_absorption_percent": 0.0}, "ground_state": {"method": "r²SCAN", "program": "dft", "energy_above_hull_meV_per_atom": 33, "magnetic_order": "none"}, "notes_on_the_results": {"notes": ["Every transition is moved up by 1.67 eV, which makes the least direct gap 5.72 eV, as in HSE06. The band gap in HSE06 is 5.55 eV, and without phonons nothing is absorbed between the two.", "The transition across r²SCAN's least direct gap, at Γ, is forbidden or nearly so: its Kane energy 2|p|²/m is under 0.01 eV. The first transition at that point whose mean Kane energy is 1 eV or more lies 1.15 eV higher.", "Direct absorption that is under 1 per μm, but can still matter in a thick piece, begins at the least direct gap of 5.72 eV.", "Some polarisation reaches 1 per μm at 6.39 eV, and at 6.75 eV all of them do, a spread of 0.36 eV. The first polarisation lies at 34° from a and the last at 7° from c, 86° apart.", "Up to 13 eV, the mean ε₂, smoothed, has a peak of 1.3 at 8.8 eV."]}, "run_times": {"this_property": ["HSE06 single point with band energies (14 atoms, 45 k-points, bands at 6 k-points): 22 s on 16 vCPUs (AMD EPYC).", "r²SCAN single point with independent-particle optics, 2 runs (14 atoms, 100 k-points): 16 s (1 k-point for the optics, 25 empty bands) and 2.8 min (42 empty bands) on 4 vCPUs (AMD EPYC).", "Together these used 18 vCPU-minutes."]}}